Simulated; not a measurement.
{"what": "Modifying a surface, as before an etch: OH replaced by Cl, on hydroxylated rutile SnO₂(110), with 4.7 terminal OH and 4.7 bridging OH per nm²", "coverage": "3 exchanges in the cell, which is 2.3 per nm², or 1/2 for each (1×1) cell of the unreconstructed face", "series": "The coverage changes, through 1, 3, 6, 9 and 12 in the cell.", "method": "Plane-wave PAW DFT in our DFT code, with a smooth cutoff centred on 570 eV, a Γ-centred 2×2 mesh, a dipole correction, and Gaussian smearing of 0.02 eV, extrapolated to zero. Slabs and gases were relaxed in r²SCAN+rVV10. RPBE, rev-vdW-DF2 and HSE06 are single points on the r²SCAN+rVV10 structures and lattice, and of those only rev-vdW-DF2 has dispersion. The cell keeps the untreated lattice, so a modified layer can be strained. Energies have no zero-point, thermal or spin–orbit terms, and none is a barrier. Each slab's energy had a search for lower electronic states, spin-polarised ones included (a lighter one in HSE06). Each gas is the lowest of a few shapes, in each functional's own lowest spin, which needn't be the measured ground state.", "starting_surface": "Sn₄₈H₂₄O₁₀₈, over 128.8 Å². The slab was cut from the bulk crystal, with 4 trilayers, of which the lowest 2 are held. Water was split on it, at places that were sought with the learned potential PET-MAD and ranked in r²SCAN+rVV10. Its back has the same ending, which is held too. Binding on this face changes with the number of layers. On the bare slab, split water is bound about 0.1 eV (6%) more weakly than with five or six.", "search": "Basin hopping with short anneals, on the learned potentials PET-MAD-XS and PET-MAD-S (1.6), which have no spin, tried 6,460 structures, with the added atoms on the surface, in its bonds and beneath it. The lowest structures with other added elements were also tried here, first on a learned potential. The surface's own atoms could move, but none was added or lost beyond the exchange, which fixes only the net composition. A structure didn't count if a molecule had come off (but for a hydride that hydrogen bonds hold), if two like added atoms had bonded, if one lay among the held atoms, or if it stood over 6 Å above the starting top. DFT calculated 15 of them and relaxed 13, with PET-MAD-S choosing the optimiser's steps. The lowest in this cell needn't be the real surface's form, nor one that it can reach.", "known_errors": "This surface's values haven't been checked against measurements. On elemental metals, r²SCAN+rVV10 overbound 14 measured adatoms by a mean 12% of their bonds (0.41 eV), and RPBE erred by 5%. Against nine measured enthalpies of reactions among main-group gases, the bare electronic energies were off by a mean 2% (0.16 eV) in r²SCAN+rVV10, 8% in RPBE, 5% in rev-vdW-DF2 and 2% in HSE06. Against four of tungsten's fluorides, which also lack spin–orbit coupling, r²SCAN+rVV10 overbound by a mean 7% (0.9 eV). Removal energies haven't been checked against measurements, and aren't etch rates. They can jump by several eV between coverages, with how well the hole heals. Of about 1,600 whose remaining atoms another calculation also reached, a fifth were over 10% lower with the rest in its lowest known form. RPBE's removal energies can be far below the others'. In one test each on Si, TiN and HfO₂, relaxing the slabs in RPBE at its own volume raised them by 1, 5 and 19% (up to 0.65 eV), which closed under a fifth of that difference. A second search, twice as hard and from another seed, ended over 0.05 eV a cell above or below the first in 3 of 78 plain overlayers, and in 33 of 76 rebuilt layers. Those 33 differed by a median 3% of the mean reaction energy (0.04 eV), and four by over 10%. On the same structures and one k-point, VASP differed from our DFT code by a mean 0.7% in both 173 reaction energies (0.01 eV) and 100 removal energies (0.03 eV).", "lowest_structure_in_r²SCAN+rVV10": "The added atoms lie on the surface, and break none of its back bonds.", "reaction_energies_eV (negative is downhill)": [{"reaction": "OH(surface) + HCl(g) → Cl(surface) + H₂O(g)", "mean_from_the_starting_surface": {"r²SCAN+rVV10": -0.35, "RPBE": -0.26, "rev-vdW-DF2": -0.32, "HSE06": -0.35}, "methods_on_its_sign": "they agree", "mean_from_1_to_3_in_the_cell": {"r²SCAN+rVV10": -0.33, "RPBE": -0.24, "rev-vdW-DF2": -0.3, "HSE06": -0.33}}, {"reaction": "OH(surface) + 1/2 Cl₂(g) → Cl(surface) + 1/2 O₂(g) + 1/2 H₂(g)", "mean_from_the_starting_surface": {"r²SCAN+rVV10": 1.17, "RPBE": 1.19, "rev-vdW-DF2": 1.24, "HSE06": 1.29}, "methods_on_its_sign": "they agree"}], "the_modified_layer": {"about": "All in r²SCAN+rVV10, as means over each group. For the surface's own atoms, two numbers are the values before and after the modification. Bonds are judged by distance. A back bond joins two of the starting surface's atoms, other than H and terminal groups, and counts as broken once it's 25% longer or another atom has gone into it. ICOHP (more negative for a stronger covalent bond, and not a bond energy) and the bond order ICOBI come from our DFT code's own, still provisional projection, and compare only between bonds of the same elements. Bader's charges are left out where their basins are in doubt. Löwdin's depend on the projection, and show only trends.", "added_atoms": [{"atoms": "3 Cl, bonded to 1 Sn", "height_over_those_Å": 2.39, "Bader_charge_e": -0.61, "Löwdin_charge_e": -0.35, "Cl–Sn": {"length_Å": 2.414, "ICOHP_eV": -4.83, "ICOBI": 0.64}}], "lowest_and_highest_added_atom_over_the_starting_top_Å": [0.01, 0.02], "mean_distance_to_the_nearest_like_added_atom_Å": {"Cl": 4.4}, "the_surface's_atoms": [{"atoms": "3 Sn, bonded to 1 Cl of the added atoms", "rise_Å": 0.02, "Bader_charge_e": [2.6, 2.53], "change_of_Löwdin_charge_e": -0.1, "back_bonds_an_atom": {"before": 5.0, "kept": 5.0}, "kept_back_bonds": {"to": "O", "length_Å": [2.078, 2.073], "ICOHP_eV": [-4.54, -4.53], "ICOBI": [0.476, 0.481]}}], "broken_back_bonds_in_the_cell": 0}, "levels_eV": {"about": "The edges are the highest filled and lowest empty levels on the mesh, from the vacuum over the top face. The whole slab's are often states of its untreated back, so the upper half's take only levels with a third or more of their weight above about the starting slab's middle, and can jump by 1 eV or more as a level crosses that share. They are a thin slab's, which may be surface states, and aren't the bulk's ionisation energy or electron affinity.", "edges": {"r²SCAN+rVV10": {"before": {"whole_slab": [-7.49, -5.21], "upper_half": [-7.49, -5.21]}, "after": {"whole_slab": [-7.57, -5.72], "upper_half": [-7.57, -5.72]}}, "HSE06": {"before": {"whole_slab": [-8.39, -5.0], "upper_half": [-8.39, -5.0]}, "after": {"whole_slab": [-8.27, -5.51], "upper_half": [-8.27, -5.51]}}}, "rise_of_the_vacuum_level_over_the_held_atoms'_potential": {"r²SCAN+rVV10": 0.52, "RPBE": 0.51, "rev-vdW-DF2": 0.49, "HSE06": 0.51}}, "other_structures": {"others_that_r²SCAN+rVV10_relaxed_to_within_0.01_to_0.2_eV_a_cell": 7}, "structure": {"about": "Relaxed in r²SCAN+rVV10, in Cartesian Å, and without its 126 deepest atoms.", "cell": [[11.709, 0.0, 0.0], [4.018, 10.997, 0.0], [0.0, 0.0, 34.0]], "added": ["Cl 5.64 8.48 16.92", "Cl 12.11 4.82 16.92", "Cl 8.42 10.45 16.91"], "others": ["H 10.11 3.35 16.94", "H 3.71 7.16 16.90", "H 7.71 1.88 16.77", "O 2.89 6.92 16.44", "O 6.87 1.53 16.43", "O 9.31 3.16 16.43", "H 10.93 6.69 16.39", "H 4.47 10.33 16.38", "H 3.09 1.17 16.37", "H 8.43 4.64 16.21", "H 13.71 8.29 16.20", "H 5.87 2.80 16.19", "O 4.02 10.99 15.80", "O 2.63 1.82 15.80", "O 10.48 7.33 15.79", "O 13.18 9.06 15.79", "O 5.32 3.56 15.78", "O 7.93 5.40 15.78", "O 5.35 6.28 14.61", "O 9.20 0.79 14.61", "O 2.74 4.46 14.61", "O 11.81 2.62 14.60", "O 7.98 8.12 14.60", "O 10.62 9.97 14.60", "Sn 8.54 10.12 14.54", "Sn 3.27 6.47 14.52", "Sn 5.91 8.28 14.52", "Sn 7.12 0.99 14.52", "Sn 12.38 4.61 14.52", "Sn 9.74 2.80 14.49", "Sn 3.91 2.79 14.44", "Sn 11.77 8.29 14.44", "Sn 14.38 10.12 14.43", "Sn 1.28 0.95 14.43", "Sn 9.15 6.44 14.43", "Sn 6.53 4.61 14.43", "O 6.47 10.27 14.39", "O 12.91 6.60 14.32", "O 5.06 1.11 14.31", "O 10.33 4.79 14.30", "O 3.88 8.47 14.28", "O 7.71 2.97 14.19", "O 2.54 1.95 13.17", "O 10.40 7.46 13.16", "O 11.63 0.12 13.16", "O 13.03 9.27 13.15", "O 7.77 5.64 13.15", "O 5.15 3.79 13.15"]}, "run_times": ["r²SCAN+rVV10 relaxation of the starting surface in our DFT code, with other functionals' single points (180 atoms): 3,320 s on 16 vCPUs (Intel Xeon).", "r²SCAN+rVV10 relaxations of a gas in our DFT code, with other functionals' single points, 5 runs (2 to 3 atoms): 29 to 800 s each on 8 vCPUs (AMD EPYC).", "r²SCAN+rVV10 relaxations with the treatment undone, in our DFT code (180 atoms): 769 s on 16 vCPUs (Intel Xeon).", "HSE06 single points in our DFT code, from r²SCAN+rVV10's states, 2 runs (177 to 180 atoms): 2,795 to 3,689 s each on 32 vCPUs (AMD EPYC 9755).", "basin hopping on the learned potentials PET-MAD-XS and PET-MAD-S (1.6), 2 runs (177 atoms): 2,310 to 4,219 s each on 16 vCPUs (AMD EPYC, Intel Xeon).", "r²SCAN+rVV10 relaxations of a coverage's candidates in our DFT code, with other functionals' single points (177 atoms): 3,472 s on 16 vCPUs (AMD EPYC).", "relaxations with a learned potential, and not DFT (177 atoms): 2 s on one shared H100.", "a look for atoms to remove, on the learned potential PET-MAD-S (1.6): 3 s on 16 vCPUs (Intel Xeon)."]}